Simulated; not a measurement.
{"formula": "Ca5LaMg6", "space_group": "Immm", "property": "plasma frequency and Fermi velocity", "method": {"name": "r²SCAN", "program": "The DFT code and BoltzTraP2 26.3.1", "known_error": "In our tests on 28 metals, its plasma frequencies missed the measured ones by 13% in the median and were mostly too high, most of all in the magnets Fe and FeSn, at 1.7 and 2.6 times the measured."}, "notes": ["BoltzTraP2 interpolated the bands from 1734 irreducible k-points. The sums over the Fermi surface are at 300 K, without spin–orbit coupling. The plasma frequency is Drude's, unscreened. All electrons are taken to have one mean free path λ, which isn't calculated. Correlations that make electrons heavier are left out."], "structure": {"cell": {"a": 5.633, "b": 7.909, "c": 16.946}, "sites": [["Ca", "2a", 0, 0, 0], ["Ca", "4i", 0, 0, 0.3345], ["Ca", "4j", 0.5, 0, 0.1657], ["La", "2d", 0.5, 0, 0.5], ["Mg", "4h", 0, 0.2491, 0.5], ["Mg", "8l", 0, 0.2521, 0.1674]], "relaxed_in": "r²SCAN", "starting_structure": "a calculated one from the Alexandria database"}, "values": {"plasma_frequency_eV": 3.21, "rms_fermi_velocity_1e5_m_per_s": 3.75, "resistivity_times_mean_free_path_1e-16_ohm_m2": 19.8, "lowest_plasma_frequency_eV": 3.17, "highest_plasma_frequency_eV": 3.24, "resistivity_times_mean_free_path_along_best_axis_1e-16_ohm_m2": 18.4, "resistivity_times_mean_free_path_along_worst_axis_1e-16_ohm_m2": 20.7}, "ground_state": {"method": "r²SCAN", "program": "dft", "energy_above_hull_meV_per_atom": 18, "magnetic_order": "none"}, "notes_on_the_results": {"notes": ["The plasma frequency is 3.24 eV along c, 3.21 along b and 3.17 along a, with a root mean square of 3.21. On their own k-mesh, these sums have 0.88 states per eV and atom at the Fermi level.", "The resistivity times λ is 18.4 × 10⁻¹⁶ Ω m² along b, 20.4 along c and 20.7 along a, with a harmonic mean of 19.8."]}, "run_times": {"this_property": ["r²SCAN single point with band energies, 9 runs (12 atoms, 135 k-points): from 12 s (bands at 42 k-points) to 80 s (bands at 1,734 k-points) on 16 vCPUs (AMD EPYC), summing to 4.5 min.", "BoltzTraP2, band interpolation and Boltzmann transport, 5 runs (12 atoms, 9 bands): from 3 s (42 irreducible k-points) to 18 s (1,734 irreducible k-points) on 4 vCPUs (AMD EPYC), summing to 33 s.", "Together these used 73 vCPU-minutes."]}}